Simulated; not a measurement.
{"material": "amorphous SiO₂/largely crystalline HfO₂ with an oxide layer of 50% Dy and 50% Pa", "family": "dipole layers between amorphous silica and largely crystalline hafnia", "design": {"dopant": "Dy", "codopant": "Pa", "share": 50}, "added_cations_1e14_per_cm2": {"Dy": 3.63, "Pa": 3.63}, "method": "Learned potentials made this structure. NEP89 quenched the two films, and PET-MAD relaxed them, and then, with every mass set to 25 u, melted the middle of the stack at 5000 K, held it at 3200 K for 4.5 ps, cooled it to 1400 K in 9 ps and then to 100 K, and relaxed it. r²SCAN in our DFT code at 500 eV (PAW, Γ point, dipole correction) then relaxed it for up to 12 steps, towards 0.12 eV/Å. Atoms tagged 0 stayed where the potentials put them, and those tagged 2 moved as one body. The undoped stacks' and crystalline oxides' values were calculated beforehand in our DFT code, with the same PAW files. A threshold shift is the vacuum step of a blank, which is the same stack with a layer of HfO₂, less this stack's. The learned potential is poor for open 4f shells, so it melted Y in place of Dy, and only the DFT relaxation tells the two apart. There Dy is trivalent, with its 4f electrons held in the core, so their levels are left out of the gap.", "check_against_measurements": "This method missed its check: for six elements, differences between mean shifts were 0.32 V off, where 0.25 was allowed and predicting no change gives 0.44. That supports a large change's direction, and not its size. The other quantities are unchecked. Measured with Dy alone, in other stacks: about −0.25 V from a 1 nm cap, of which an unknown share reached the interface (Van Elshocht et al., Journal of Vacuum Science and Technology B 27, 209, 2009). No measured shift was compared for Pa.", "limits": "There is no silicon channel, gate metal or fixed charge, and the layer was put at the interface by hand. The potentials have no explicit long-range electrostatics. PET-MAD's energies favour large dipoles more than r²SCAN's do, so it probably exaggerates differences between layers. The slab's free faces can set its gap. The melt's height is fixed by an assumed volume for each oxide, which the added thickness mostly repeats.", "note": "This is one small glass. Its step scatters from glass to glass by 0.6 to 1.2 V, depending on the layer, so only the mean of many is a prediction. A state's shares are as our DFT code divides it among the atoms, and another division would give other shares.", "caution": "Some of these results are doubtful; see the notes after them.", "zero_of_the_shifts": "The blank only adds HfO₂ to HfO₂, which should shift nothing, yet its vacuum step lies 0.26 ± 0.05 V from that of the stack with no layer, for an unknown cause. So the zero of these shifts is unsure by about that much, and those from the blank were mostly more negative than the measured ones. This layer's mean shift is negative from the blank and positive from the stack with no layer, so the calculation doesn't show which way it moves a threshold.", "threshold_shift_of_all_cells_V": {"mean": -0.192, "standard_error": 0.068, "cells": 128, "mean_from_the_stack_with_no_layer": 0.073}, "r2SCAN": {"vacuum_step_hafnia_less_silica_eV": -0.76, "slab_gap_eV": 2.497, "highest_filled_state_shares": {"O": 0.95, "Si": 0.0, "Hf": 0.04, "Pa": 0.01, "Dy": 0.0}, "lowest_empty_state_shares": {"O": 0.13, "Si": 0.0, "Hf": 0.0, "Pa": 0.86, "Dy": 0.0}, "threshold_shift_V": -0.33, "largest_force_left_eV_per_angstrom": 0.613, "dopants": {"Dy": {"effective_coordination_number": 5.92, "oxygen_bond_angstrom": 2.319, "share_of_its_oxygens_on_Si": 0.43, "share_of_its_oxygens_on_Hf": 0.57}, "Pa": {"effective_coordination_number": 4.49, "oxygen_bond_angstrom": 2.12, "share_of_its_oxygens_on_Si": 0.37, "share_of_its_oxygens_on_Hf": 0.53}}, "Si_O_Si_bridges": 41, "oxygens_on_one_Si": 13, "O_O_bonds": 0}, "structure_from_the_learned_potentials": {"cell_angstrom": [10.5, 10.5, 30.0], "elements": "O O O Si O O Si Si O O O O O O Si O O Si Si O O O Si O O Si Si Si Si O O O Si Si O O O O O O O O O Si O Si O O O O O O Si Si Si O Si O Si O Si O O Si O Si Si O O O O O O O Hf Hf O O O Hf O O O Hf O Hf Hf O O O O Hf O Hf O O Hf O Hf O Hf O O Hf O Hf O O O O O O Hf O O O O Hf Hf Hf O O O O O Hf O Hf O O O Hf Hf Hf O O Hf O Hf O O O O O O Pa Dy Pa Dy O O Pa Dy O Pa O O Dy O O O O O O O O O O", "tags": "010101000100110001111001111100000010100001110011001100111000000011110011212111122111122221111111211112222122122221112211222111121211211221221121111111111111111111111111", "positions_angstrom": [[1.491, 1.993, 9.078], [1.066, 0.589, 11.511], [9.067, 2.102, 5.572], [4.261, 8.017, 11.912], [9.126, 8.83, 7.73], [0.246, 3.73, 17.049], [10.117, 4.784, 8.454], [3.852, 3.66, 6.741], [1.049, 8.034, 7.796], [5.096, 6.972, 12.824], [8.272, 7.332, 5.729], [5.706, 0.946, 8.299], [7.288, 2.182, 10.044], [0.357, 10.172, 9.096], [5.2, 6.271, 7.356], [8.322, 10.027, 5.534], [3.523, 3.583, 8.301], [0.56, 0.93, 10.066], [0.761, 4.97, 16.071], [10.076, 1.531, 15.03], [8.574, 8.679, 11.704], [2.605, 4.09, 5.829], [10.39, 8.672, 8.732], [2.92, 3.382, 10.923], [9.608, 6.226, 12.036], [8.546, 2.188, 11.102], [7.61, 9.965, 11.674], [10.076, 4.732, 11.632], [1.323, 4.971, 6.203], [8.034, 4.657, 5.926], [4.728, 7.453, 6.35], [4.507, 6.543, 8.803], [7.152, 0.854, 9.05], [3.943, 8.838, 6.646], [3.057, 7.488, 10.809], [4.949, 4.838, 6.651], [10.303, 4.729, 10.013], [9.481, 3.463, 7.75], [6.614, 1.457, 5.853], [8.233, 0.871, 7.831], [0.058, 4.29, 5.464], [7.275, 10.121, 10.068], [0.444, 9.26, 15.926], [3.998, 7.926, 9.513], [1.112, 4.947, 7.831], [1.286, 8.006, 6.184], [9.756, 1.856, 10.095], [10.31, 5.224, 14.834], [4.82, 10.1, 6.219], [6.773, 6.34, 7.617], [8.975, 3.556, 11.884], [10.339, 7.796, 10.08], [9.26, 3.594, 6.133], [5.319, 1.043, 6.709], [2.578, 3.056, 9.439], [3.623, 9.152, 12.89], [2.381, 3.6, 12.516], [9.29, 6.03, 7.814], [9.034, 8.709, 6.105], [0.013, 8.662, 5.456], [8.076, 6.075, 6.733], [2.578, 8.879, 5.795], [1.52, 6.485, 5.706], [8.101, 0.973, 6.208], [6.52, 9.672, 12.802], [3.544, 9.29, 14.523], [9.916, 7.804, 11.654], [0.342, 8.37, 12.857], [3.565, 8.89, 8.225], [4.25, 2.17, 6.313], [1.034, 4.458, 12.274], [8.381, 0.887, 12.093], [6.732, 5.474, 23.838], [0.256, 10.405, 20.629], [4.02, 5.712, 23.938], [9.504, 1.445, 19.936], [7.929, 2.212, 18.568], [8.422, 10.148, 19.204], [9.965, 3.387, 19.869], [4.137, 1.809, 23.977], [8.044, 0.36, 23.98], [3.026, 8.113, 18.162], [7.377, 4.102, 20.862], [1.332, 7.113, 18.937], [7.72, 5.199, 18.438], [6.802, 7.402, 23.151], [1.238, 3.668, 22.369], [5.099, 7.424, 24.371], [10.318, 3.592, 23.957], [6.514, 3.995, 12.962], [2.718, 1.892, 16.836], [9.506, 8.798, 20.361], [5.214, 5.452, 18.131], [9.282, 9.57, 16.995], [8.228, 1.337, 21.563], [0.041, 5.592, 19.057], [9.395, 9.182, 23.773], [2.068, 2.156, 19.562], [4.169, 8.74, 19.878], [5.065, 3.865, 15.864], [6.506, 3.737, 17.685], [7.861, 8.16, 24.544], [8.147, 6.284, 22.007], [9.01, 5.211, 23.532], [5.527, 2.058, 22.544], [9.21, 2.25, 16.571], [2.551, 2.218, 22.896], [4.73, 5.499, 22.123], [2.634, 5.367, 18.494], [2.166, 5.124, 23.375], [2.815, 0.101, 24.137], [8.319, 9.115, 22.063], [6.222, 3.98, 22.39], [10.314, 0.907, 17.844], [3.261, 9.849, 21.665], [0.35, 7.391, 20.767], [10.094, 6.871, 24.017], [4.01, 9.038, 23.607], [8.826, 5.342, 20.21], [6.693, 0.405, 18.402], [4.468, 3.759, 24.452], [5.328, 0.119, 24.098], [7.855, 3.399, 23.436], [5.36, 1.985, 18.142], [5.587, 6.72, 15.68], [1.197, 3.907, 18.98], [2.175, 4.475, 20.776], [9.222, 1.903, 23.314], [7.693, 3.523, 16.154], [0.042, 0.454, 23.925], [5.395, 7.094, 20.0], [6.726, 7.064, 18.359], [6.664, 0.219, 22.472], [4.056, 5.51, 20.029], [5.814, 0.426, 20.408], [2.713, 7.452, 23.833], [1.524, 0.322, 22.404], [2.866, 7.205, 20.567], [1.13, 6.929, 22.626], [5.635, 8.873, 22.204], [0.215, 1.962, 21.866], [10.309, 5.156, 21.952], [0.672, 8.898, 22.74], [4.794, 3.607, 20.384], [1.002, 6.472, 16.74], [6.816, 8.623, 14.736], [10.168, 7.38, 14.742], [3.413, 2.68, 15.19], [1.908, 10.295, 17.242], [3.436, 10.472, 18.984], [2.998, 7.946, 15.183], [4.05, 1.697, 19.976], [0.618, 0.234, 13.668], [8.225, 7.333, 19.666], [6.055, 5.304, 14.137], [8.779, 9.277, 14.798], [5.8, 9.035, 18.417], [3.497, 6.402, 16.587], [2.324, 4.553, 15.737], [7.806, 6.818, 14.2], [0.081, 8.663, 18.474], [2.025, 2.295, 13.421], [4.998, 9.708, 15.185], [5.086, 8.593, 10.557], [3.64, 4.154, 13.368], [7.777, 0.446, 16.654], [7.909, 8.037, 16.933], [2.561, 0.063, 14.884]]}, "structure_after_r2SCAN": {"cell_angstrom": [10.5, 10.5, 30.0], "elements": "O O O Si O O Si Si O O O O O O Si O O Si Si O O O Si O O Si Si Si Si O O O Si Si O O O O O O O O O Si O Si O O O O O O Si Si Si O Si O Si O Si O O Si O Si Si O O O O O O O Hf Hf O O O Hf O O O Hf O Hf Hf O O O O Hf O Hf O O Hf O Hf O Hf O O Hf O Hf O O O O O O Hf O O O O Hf Hf Hf O O O O O Hf O Hf O O O Hf Hf Hf O O Hf O Hf O O O O O O Pa Dy Pa Dy O O Pa Dy O Pa O O Dy O O O O O O O O O O", "tags": "010101000100110001111001111100000010100001110011001100111000000011110011212111122111122221111111211112222122122221112211222111121211211221221121111111111111111111111111", "positions_angstrom": [[1.491, 1.993, 9.078], [0.962, 0.611, 11.532], [9.067, 2.102, 5.572], [3.973, 8.192, 11.859], [9.126, 8.83, 7.73], [-0.582, 3.594, 16.476], [10.117, 4.784, 8.454], [3.852, 3.66, 6.741], [1.049, 8.034, 7.796], [4.842, 7.251, 12.858], [8.272, 7.332, 5.729], [5.706, 0.946, 8.299], [7.258, 2.126, 10.093], [0.419, 10.134, 9.118], [5.2, 6.271, 7.356], [8.322, 10.027, 5.534], [3.523, 3.583, 8.301], [0.551, 0.925, 10.056], [0.066, 4.728, 15.486], [9.373, 1.421, 14.605], [8.164, 8.457, 11.601], [2.605, 4.09, 5.829], [10.39, 8.672, 8.732], [2.917, 3.46, 10.895], [9.348, 6.16, 11.926], [8.557, 2.078, 11.086], [7.419, 9.886, 11.576], [9.985, 4.686, 11.674], [1.323, 4.971, 6.203], [8.034, 4.657, 5.926], [4.728, 7.453, 6.35], [4.507, 6.543, 8.803], [7.152, 0.854, 9.05], [3.943, 8.838, 6.646], [2.906, 7.506, 10.725], [4.949, 4.838, 6.651], [10.21, 4.69, 10.024], [9.481, 3.463, 7.75], [6.614, 1.457, 5.853], [8.233, 0.871, 7.831], [0.058, 4.29, 5.464], [7.219, 10.058, 9.969], [-0.164, 9.204, 15.481], [3.928, 7.909, 9.485], [1.112, 4.947, 7.831], [1.286, 8.006, 6.184], [9.701, 1.779, 10.004], [9.724, 4.953, 14.171], [4.82, 10.1, 6.219], [6.773, 6.34, 7.617], [9.017, 3.394, 11.906], [10.151, 7.754, 10.003], [9.26, 3.594, 6.133], [5.319, 1.043, 6.709], [2.568, 3.071, 9.434], [3.231, 9.346, 12.741], [2.376, 3.778, 12.464], [9.29, 6.03, 7.814], [9.034, 8.709, 6.105], [0.013, 8.662, 5.456], [8.076, 6.075, 6.733], [2.578, 8.879, 5.795], [1.52, 6.485, 5.706], [8.101, 0.973, 6.208], [6.225, 9.828, 12.616], [3.056, 9.325, 14.399], [9.582, 7.716, 11.494], [-0.037, 8.344, 12.681], [3.565, 8.89, 8.225], [4.25, 2.17, 6.313], [1.009, 4.592, 12.194], [8.412, 0.684, 11.993], [5.859, 5.29, 23.23], [-0.616, 10.213, 20.049], [3.147, 5.527, 23.33], [8.635, 1.276, 19.402], [7.06, 2.037, 18.045], [7.58, 9.984, 18.595], [9.156, 3.188, 19.233], [3.264, 1.624, 23.37], [7.171, 0.175, 23.372], [2.226, 7.856, 17.674], [6.46, 3.986, 20.177], [0.499, 6.886, 18.391], [6.964, 5.088, 17.799], [5.928, 7.217, 22.544], [0.365, 3.483, 21.761], [4.225, 7.24, 23.763], [9.445, 3.407, 23.35], [6.351, 3.903, 12.69], [1.7, 2.067, 16.89], [8.622, 8.614, 19.759], [4.384, 5.204, 17.758], [8.551, 9.498, 16.471], [7.319, 1.176, 20.975], [-0.733, 5.337, 18.445], [8.521, 8.997, 23.165], [1.186, 1.873, 19.422], [3.34, 8.528, 19.372], [4.39, 3.684, 15.718], [5.726, 3.549, 17.4], [6.987, 7.975, 23.937], [7.274, 6.1, 21.399], [8.137, 5.026, 22.924], [4.654, 1.873, 21.937], [8.379, 2.134, 16.064], [1.678, 2.033, 22.288], [3.857, 5.314, 21.515], [1.8, 5.159, 17.914], [1.293, 4.939, 22.767], [1.942, -0.084, 23.529], [7.446, 8.93, 21.455], [5.349, 3.795, 21.782], [9.493, 0.813, 17.364], [2.416, 9.701, 21.076], [-0.588, 7.15, 20.166], [9.22, 6.686, 23.41], [3.136, 8.853, 23.0], [8.032, 5.213, 19.605], [5.827, 0.13, 17.738], [3.594, 3.574, 23.844], [4.455, -0.066, 23.49], [6.982, 3.214, 22.828], [4.476, 1.7, 17.516], [5.07, 6.497, 15.569], [0.436, 3.593, 18.393], [1.304, 4.331, 20.18], [8.348, 1.718, 22.707], [6.875, 3.45, 15.673], [-0.831, 0.269, 23.317], [4.548, 6.91, 19.468], [5.837, 6.881, 17.761], [5.791, 0.034, 21.864], [3.182, 5.32, 19.494], [4.99, 0.225, 19.795], [1.84, 7.267, 23.226], [0.65, 0.137, 21.796], [1.968, 7.026, 20.076], [0.257, 6.744, 22.018], [4.762, 8.688, 21.597], [-0.704, 1.784, 21.284], [9.424, 4.947, 21.344], [-0.201, 8.713, 22.133], [3.927, 3.401, 19.776], [0.234, 6.265, 16.113], [6.202, 8.412, 14.345], [9.521, 7.18, 14.368], [2.827, 2.441, 15.254], [1.004, 10.259, 17.01], [2.651, 10.264, 18.453], [2.443, 7.919, 14.82], [3.227, 1.472, 19.472], [0.025, -0.003, 13.487], [7.387, 7.165, 19.052], [5.751, 4.942, 14.052], [8.193, 9.091, 14.396], [4.914, 8.821, 17.898], [2.799, 6.22, 16.091], [1.652, 4.308, 15.296], [7.304, 6.603, 14.038], [-0.7, 8.509, 17.915], [2.031, 2.398, 13.265], [4.515, 9.662, 15.063], [4.902, 8.683, 10.549], [3.556, 4.438, 13.309], [7.042, 0.372, 16.08], [7.082, 8.082, 16.492], [2.078, 0.107, 14.868]]}, "notes_on_the_results": {"known_limit": "Where our DFT code holds a lanthanide's 4f shell in the core, it uses pslibrary's PAW files with an added f projector. That projector was set by agreement with VASP, so a repeat in VASP isn't wholly independent. "}, "run_times": ["melt and quench of 2 cells with the learned potential PET-MAD, 64 runs (168 atoms): 2,068 to 5,717 s each on 4 vCPUs (AMD EPYC, Intel Xeon).", "r²SCAN relaxation in our DFT code, 128 runs (168 atoms): 324 to 1,745 s each on 16 vCPUs (AMD EPYC, Intel Xeon).", "HSE06 single point in our DFT code, 4 runs (168 atoms): 558 to 1,203 s each on 16 vCPUs (AMD EPYC, Intel Xeon)."]}